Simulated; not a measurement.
{"formula": "SrIn2UCl8", "space_group": "Pmmm", "property": "band gap", "method": {"name": "HSE06, without phonons or spin–orbit coupling", "program": "dft", "known_error": "We have no test on such magnets, and in our tests on four magnetic dioxides of actinides HSE06 missed the measured gap by 0.3 eV on average."}, "notes": ["Spin–orbit coupling, which is left out, splits a partly filled f shell, and may change this gap markedly.", "Coordinates of k are in the reciprocal axes of the conventional cell.", "The remaining notes are on the crystal's structure and ground state.", "A partly filled 5f shell has several states in r²SCAN, and a calculation can end in one that is up to 0.1 eV per atom above the lowest, with another gap and another ranking of the magnetic orders. In our tests against measurement, r²SCAN bound uranium's fluorides and chlorides too strongly, by 0.06 to 0.24 eV per atom, and most at its highest valences.", "The ground state's moments on uranium are the spins alone, without the orbital moments that spin–orbit coupling brings. The real moments on uranium, and their order, may be quite different, or they may vanish.", "r²SCAN puts the filled 5f levels of uranium too high and the empty ones too low, so the real gap may be much wider than r²SCAN's, as it was by 1.5 to 2 eV in our tests of three dioxides.", "r²SCAN+rVV10 can choose the wrong magnetic order, or give one to a crystal that really has none."], "caution": "The crystal's structure or ground state is in some doubt; see the notes after the results.", "values": {"band_gap_eV": 1.52, "gap_type": "direct", "valence_top_at": "zone-boundary point k = (0, 0.5, 0)", "conduction_bottom_at": "zone-boundary point k = (0, 0.5, 0)", "least_direct_gap_eV": 1.52, "band_gap_with_spin_orbit_eV": null}, "structure": {"cell": {"a": 4.823, "b": 7.402, "c": 9.599}, "sites": [["Sr", "1a", 0, 0, 0], ["In", "2t", 0.5, 0.5, 0.2428], ["U", "1c", 0, 0, 0.5], ["Cl", "2o", 0.5, 0.2373, 0], ["Cl", "2p", 0.5, 0.2068, 0.5], ["Cl", "4u", 0, 0.2206, 0.2741]], "relaxed_in": "r²SCAN+rVV10", "starting_structure": "a calculated one from the Alexandria database"}, "ground_state": {"method": "r²SCAN+rVV10", "program": "dft", "energy_above_hull_meV_per_atom": 79, "band_gap_eV": 0.4, "band_gap_with_spin_orbit_eV": 0.29, "magnetic_order": "ferromagnetic"}, "notes_on_the_results": {"notes": ["Both edges belong to the majority spin.", "HSE06 with spin–orbit coupling isn't set up here for magnets. The change that the coupling makes in r²SCAN+rVV10 would leave a gap of 1.41 eV, but what it does to this partly filled shell there needn't hold in HSE06.", "The remaining notes are on the crystal's structure and ground state.", "The crystal's relaxation moved far from the starting structure.", "The crystal's relaxation began in space group P2/m with 12 atoms in the primitive cell, and ended within 0.03 Å of the higher symmetry of space group Pmmm.", "The crystal's strongest bonds, judged by their lengths, formed layers before its relaxation, and now form a three-dimensional network."]}, "run_times": {"this_property": ["HSE06 single point with band energies, 2 runs (12 atoms, 24 k-points, bands at 5 k-points, spin-polarised): 4.0 to 4.6 min each on 16 vCPUs (Intel Xeon).", "PBEsol+U single point, 2 runs (12 atoms, 12 k-points, spin-polarised): 16 to 24 s each on 4 vCPUs (Intel Xeon).", "PBEsol+U search for the lowest filling of the orbitals (12 atoms, 12 k-points, spin-polarised, light settings): 60 s on 4 vCPUs (Intel Xeon).", "Together these used 2.4 vCPU-hours."]}}